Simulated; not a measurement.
{"formula": "Mg3ScS4", "space_group": "I4/mmm", "property": "orbital make-up of the electronic states", "method": {"name": "r²SCAN, with Löwdin's projections of the states", "program": "our DFT code", "known_error": "In our tests on 61 crystals, our DFT code and VASP agreed within 0.05 eV on a centre and 1 point on a share nine times in ten, but another choice of orbitals often changes a share by 10 to 60% of itself, and typically moves a centre by 0.1 eV, or by 0.3 for an early metal's d and 0.7 for a metal's p."}, "notes": ["Our DFT code projects the states on free atoms' orbitals, made orthogonal by Löwdin's method, and our own script averages over energy, so counts and shares are approximate.", "A shell's centre is the mean energy of the middle 80% of its filled states, over all its element's atoms, and its marks are the means around their 10% and 90% points. Its count includes its share of the bonds, so a formally empty shell has one too.", "Energies are from the Fermi level, and states are counted down to −17 eV. A shell may have gaps between its marks, so its centre is a mean and needn't be a level. Weight in a distant band can pull a mark far out, and the centre too.", "Densities of states are of both spins, and are converged to about 5%, except beside narrow peaks and in dips. Those at the Fermi level are averaged over about 0.1 eV, so beside a steep edge they take in its tail.", "The rest of the states lies in shells that aren't named, such as most elements' outer s, or in no orbital, as between the atoms. Most metals' empty p shells aren't projected on, so their neighbours' counts and shares take in part of that weight.", "The d shell of Sc is wide enough to take in part of the neighbours' states, so its weight in the filled states and at the Fermi level can be too high."], "caution": "The crystal's structure or ground state is in some doubt; see the notes after the results.", "structure": {"cell": {"a": 5.202, "c": 10.502}, "sites": [["Mg", "2a", 0, 0, 0], ["Mg", "4d", 0, 0.5, 0.25], ["Sc", "2b", 0, 0, 0.5], ["S", "4c", 0, 0.5, 0], ["S", "4e", 0, 0, 0.2455]], "relaxed_in": "r²SCAN", "starting_structure": "a calculated one from the Alexandria database"}, "values": {"filled_shells": {"Sc 3d": {"electrons_per_atom": 2.0, "centre_eV": null, "lower_mark_eV": null, "upper_mark_eV": -0.1}, "S 3p": {"electrons_per_atom": 5.3, "centre_eV": -5.59, "lower_mark_eV": -7.4, "upper_mark_eV": -4.2}}, "states_at_the_fermi_level_per_eV_per_atom": 0.31, "mean_states_per_eV_per_atom_in_ranges_from_the_fermi_level": {"−1.5 to 0 eV": 0.083, "−0.3 to 0 eV": 0.31, "0 to 0.3 eV": 0.28, "0 to 1.5 eV": 0.52}, "shares_at_the_fermi_level_percent": {"Sc 3d": 77, "S 3p": 5, "the rest": 18}, "states_at_the_fermi_level_per_eV_per_atom_of_its_element": {"Sc 3d": 1.92, "S 3p": 0.029}}, "ground_state": {"method": "r²SCAN", "program": "our DFT code", "energy_above_hull_meV_per_atom": 91, "magnetic_order": "antiferromagnetic"}, "notes_on_the_results": {"notes": ["Part of Sc 3d lies far down, among the s bands, which pull its lower mark down to −10.8 eV, and can pull its centre too, which comes out at −3.65 eV, so neither is given as a value.", "Within 1.5 eV of the Fermi level the density of states, per eV and atom and averaged over about 0.1 eV, is highest (0.67) at +0.85 eV. Unaveraged, it is under 0.002, as in a gap or a very light band, from about −3.53 to −0.73 eV.", "The remaining notes are on the crystal's structure and ground state.", "Only some starts reach its moments, and DFT often gives such a metal moments that the real one lacks, so this one's may not be real."]}, "run_times": {"this_property": ["Our DFT code, r²SCAN single point with density of states (16 atoms, 196 k-points, 1,183-point k-mesh for the density of states, spin-polarised): 51 s on 16 vCPUs (Intel Xeon)."]}}